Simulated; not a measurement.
{"series": "Loss of F from YFₙ as a radical, in the gas", "what_changes": "the number of ligands, n", "about": "These values are gathered from the members' own records, and the series may have further members that aren't given here. A pair of members is compared in the methods that have both. The methods disagree on it if two put it in opposite orders, each by more than any stated margin, and it's otherwise too close to tell if one is within that margin. Signs are counted likewise. A percentage is null where the mean size is within the margin. Agreement between methods doesn't show that they're right.", "quantities": [{"quantity": "the reaction's enthalpy at 298 K, in kJ/mol", "methods_and_checks": ["Single points, in Gaussian bases, on PBE0-D3(BJ) structures, with shared vibrational and spin–orbit terms. CCSD(T) is in a triple-zeta basis, with MP2's correction to quadruple zeta. A member may never have been made. The check that follows covers only the members that are marked as within it. On 30 measured transition metals' bond enthalpies (nearly all to F, Cl or methyl, and none of them to Zr or Hf), ωB97M-V is off by a mean of 18 kJ/mol (4.8%), and passes the marks that were set beforehand."], "members": [{"member": "YF3", "ωB97M-V": 652.4, "PBE0-D3(BJ)": 631.8, "r²SCAN-D4": 643.2, "ωB97M(2)": 637.1, "CCSD(T)": 644.9}, {"member": "YF2", "ωB97M-V": 603.8, "PBE0-D3(BJ)": 619.1, "r²SCAN-D4": 637.4, "ωB97M(2)": 607.1, "CCSD(T)": 594.7}, {"member": "YF", "note": "The DFT code warned of Y in CCSD(T) (reference not lowest), so that method's value is less sure.", "ωB97M-V": 668.2, "PBE0-D3(BJ)": 652.3, "r²SCAN-D4": 661.7, "ωB97M(2)": 675.2, "CCSD(T)": 672.5}], "agreement": {"margin": 4.0, "all methods": {"on_each_member's_sign": {"agree": 3, "disagree": 0}, "on_each_pair's_order": {"agree": 3, "disagree": 0}}, "PBE0-D3(BJ) against ωB97M-V": {"on_each_member's_sign": {"agree": 3, "disagree": 0}, "on_each_pair's_order": {"agree": 3, "disagree": 0}, "mean_difference": -7.07, "mean_absolute_difference_as_percent_of_the_mean_size": 2.7, "mean_absolute_difference_in_changes_between_members_as_percent_of_their_mean_size": 55.7}, "r²SCAN-D4 against ωB97M-V": {"on_each_member's_sign": {"agree": 3, "disagree": 0}, "on_each_pair's_order": {"agree": 3, "disagree": 0}, "mean_difference": 5.97, "mean_absolute_difference_as_percent_of_the_mean_size": 2.6, "mean_absolute_difference_in_changes_between_members_as_percent_of_their_mean_size": 66.5}, "ωB97M(2) against ωB97M-V": {"on_each_member's_sign": {"agree": 3, "disagree": 0}, "on_each_pair's_order": {"agree": 3, "disagree": 0}, "mean_difference": -1.67, "mean_absolute_difference_as_percent_of_the_mean_size": 1.3, "mean_absolute_difference_in_changes_between_members_as_percent_of_their_mean_size": 34.6}, "CCSD(T) against ωB97M-V": {"on_each_member's_sign": {"agree": 3, "disagree": 0}, "on_each_pair's_order": {"agree": 3, "disagree": 0}, "mean_difference": -4.1, "mean_absolute_difference_as_percent_of_the_mean_size": 1.1, "mean_absolute_difference_in_changes_between_members_as_percent_of_their_mean_size": 20.8}}}, {"quantity": "the length of the bond that breaks, in Å", "methods_and_checks": ["Relaxed in PBE0-D3(BJ), in the DFT code. On 33 measured gas-phase bond lengths, PBE0-D3(BJ) is off by a mean of 0.009 Å (0.5%), and passes the marks that were set beforehand."], "members": [{"member": "YF3", "PBE0-D3(BJ)": 1.991}, {"member": "YF2", "PBE0-D3(BJ)": 1.958}, {"member": "YF", "PBE0-D3(BJ)": 1.92}]}]}